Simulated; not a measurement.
{"formula": "AlPO4", "space_group": "P6_222", "property": "infrared spectrum", "method": {"name": "r²SCAN, from the harmonic vibrations at Γ and the Born charges", "program": "dft", "known_error": "In our tests of r²SCAN on 200 measured infrared and Raman lines of 41 crystals, half of the frequencies were within 1.6% and nine in ten within 7%, soft ones worst, but no intensity was compared with a measurement."}, "notes": ["By symmetry, the optical modes are 3A1 + 8E2, seen in Raman spectra alone; 4A2, seen in infrared spectra alone; 9E1, seen in both Raman and infrared spectra; and 5B1 + 5B2, seen in neither.", "Only a few kinds of bond are examined in naming a mode's motion, so it may also stretch others.", "The lines are at their harmonic, transverse frequencies, and a negative one is imaginary. Stability away from Γ wasn't calculated. Intensities are areas, averaged over directions and for a mole of the formula as it's written. A relative one has the largest as 100, and is null where symmetry forbids the line. Brackets give the direction of the field that is absorbed. Only the main shares of the kinetic energy are given.", "The remaining notes are on the crystal's structure and ground state.", "A real form can lie above another if it is made at high pressure or temperature. DFT can also misrank two forms, as r²SCAN puts rutile above anatase, and hcp Co above bcc.", "The gap in r²SCAN is typically 20 to 30% too narrow, by our tests."], "caution": "Some of these results are doubtful; see the notes after them.", "values": {"infrared_active_lines": 13, "strongest_line_cm-1": null, "as_calculated_for_the_unstable_structure": {"strongest_line_cm-1": 1124, "its_intensity_km_per_mol": 1533, "total_intensity_km_per_mol": 4722, "highest_polar_longitudinal_frequency_cm-1": 1272, "lines": [{"frequency_cm-1": -75, "symmetry": "B1", "relative_intensity": null, "raman_active": false, "kinetic_energy": "O 90%", "motion": "turns PO₄ groups"}, {"frequency_cm-1": -64, "symmetry": "E1 (⊥ c)", "relative_intensity": 0, "raman_active": true, "kinetic_energy": "O 95%", "motion": "turns PO₄ groups"}, {"frequency_cm-1": -19, "symmetry": "B2", "relative_intensity": null, "raman_active": false, "kinetic_energy": "O 67%, P 18%, Al 15%", "motion": "shifts PO₄ groups"}, {"frequency_cm-1": 58, "symmetry": "E1 (⊥ c)", "relative_intensity": 0, "raman_active": true, "kinetic_energy": "O 93%", "motion": "turns PO₄ groups"}, {"frequency_cm-1": 152, "symmetry": "A2 (∥ c)", "relative_intensity": 0, "raman_active": false, "kinetic_energy": "O 94%", "motion": "turns PO₄ groups"}, {"frequency_cm-1": 163, "symmetry": "E2", "relative_intensity": null, "raman_active": true, "kinetic_energy": "O 83%, P 16%"}, {"frequency_cm-1": 165, "symmetry": "E1 (⊥ c)", "relative_intensity": 2, "raman_active": true, "kinetic_energy": "O 58%, Al 21%, P 21%"}, {"frequency_cm-1": 170, "symmetry": "B1", "relative_intensity": null, "raman_active": false, "kinetic_energy": "O 75%, P 24%", "motion": "shifts PO₄ groups"}, {"frequency_cm-1": 265, "symmetry": "B2", "relative_intensity": null, "raman_active": false, "kinetic_energy": "O 71%, Al 20%", "motion": "turns PO₄ groups"}, {"frequency_cm-1": 270, "symmetry": "E2", "relative_intensity": null, "raman_active": true, "kinetic_energy": "O 75%, Al 19%"}, {"frequency_cm-1": 355, "symmetry": "B1", "relative_intensity": null, "raman_active": false, "kinetic_energy": "Al 66%, O 26%"}, {"frequency_cm-1": 391, "symmetry": "A1", "relative_intensity": null, "raman_active": true, "kinetic_energy": "O 100%", "motion": "bends PO₄ groups"}, {"frequency_cm-1": 393, "symmetry": "E2", "relative_intensity": null, "raman_active": true, "kinetic_energy": "O 97%", "motion": "bends PO₄ groups"}, {"frequency_cm-1": 394, "symmetry": "E1 (⊥ c)", "relative_intensity": 21, "raman_active": true, "kinetic_energy": "Al 55%, O 42%"}, {"frequency_cm-1": 419, "symmetry": "E2", "relative_intensity": null, "raman_active": true, "kinetic_energy": "O 99%", "motion": "bends PO₄ groups"}, {"frequency_cm-1": 427, "symmetry": "A2 (∥ c)", "relative_intensity": 27, "raman_active": false, "kinetic_energy": "O 66%, Al 28%", "motion": "bends PO₄ groups"}, {"frequency_cm-1": 441, "symmetry": "A1", "relative_intensity": null, "raman_active": true, "kinetic_energy": "O 100%", "motion": "bends PO₄ groups"}, {"frequency_cm-1": 452, "symmetry": "B2", "relative_intensity": null, "raman_active": false, "kinetic_energy": "O 82%", "motion": "bends PO₄ groups"}, {"frequency_cm-1": 465, "symmetry": "E1 (⊥ c)", "relative_intensity": 21, "raman_active": true, "kinetic_energy": "O 75%, Al 17%", "motion": "bends PO₄ groups"}, {"frequency_cm-1": 537, "symmetry": "E2", "relative_intensity": null, "raman_active": true, "kinetic_energy": "O 53%, Al 42%"}, {"frequency_cm-1": 641, "symmetry": "E2", "relative_intensity": null, "raman_active": true, "kinetic_energy": "P 40%, O 33%, Al 27%"}, {"frequency_cm-1": 674, "symmetry": "E1 (⊥ c)", "relative_intensity": 10, "raman_active": true, "kinetic_energy": "Al 47%, P 39%", "motion": "stretches Al–O"}, {"frequency_cm-1": 697, "symmetry": "B2", "relative_intensity": null, "raman_active": false, "kinetic_energy": "Al 51%, P 37%", "motion": "stretches Al–O"}, {"frequency_cm-1": 700, "symmetry": "A2 (∥ c)", "relative_intensity": 1, "raman_active": false, "kinetic_energy": "Al 43%, P 39%, O 18%", "motion": "stretches Al–O"}, {"frequency_cm-1": 729, "symmetry": "B1", "relative_intensity": null, "raman_active": false, "kinetic_energy": "P 37%, O 36%, Al 28%", "motion": "bends PO₄ groups"}, {"frequency_cm-1": 749, "symmetry": "E1 (⊥ c)", "relative_intensity": 2, "raman_active": true, "kinetic_energy": "P 37%, Al 32%, O 30%", "motion": "bends PO₄ groups"}, {"frequency_cm-1": 1123, "symmetry": "B2", "relative_intensity": null, "raman_active": false, "kinetic_energy": "O 68%, P 31%", "motion": "stretches P–O antisymmetrically"}, {"frequency_cm-1": 1124, "symmetry": "E1 (⊥ c)", "relative_intensity": 100, "raman_active": true, "kinetic_energy": "O 69%, P 30%", "motion": "stretches P–O antisymmetrically"}, {"frequency_cm-1": 1128, "symmetry": "A2 (∥ c)", "relative_intensity": 77, "raman_active": false, "kinetic_energy": "O 70%, P 29%", "motion": "stretches P–O antisymmetrically"}, {"frequency_cm-1": 1139, "symmetry": "B1", "relative_intensity": null, "raman_active": false, "kinetic_energy": "O 72%, P 26%", "motion": "stretches P–O antisymmetrically"}, {"frequency_cm-1": 1139, "symmetry": "E1 (⊥ c)", "relative_intensity": 47, "raman_active": true, "kinetic_energy": "O 71%, P 28%", "motion": "stretches P–O antisymmetrically"}, {"frequency_cm-1": 1159, "symmetry": "A1", "relative_intensity": null, "raman_active": true, "kinetic_energy": "O 100%", "motion": "stretches P–O symmetrically"}, {"frequency_cm-1": 1178, "symmetry": "E2", "relative_intensity": null, "raman_active": true, "kinetic_energy": "O 93%", "motion": "stretches P–O symmetrically"}, {"frequency_cm-1": 1264, "symmetry": "E2", "relative_intensity": null, "raman_active": true, "kinetic_energy": "O 68%, P 30%", "motion": "stretches P–O antisymmetrically"}]}}, "structure": {"cell": {"a": 5.122, "c": 11.27}, "sites": [["Al", "3c", 0.5, 0, 0], ["P", "3d", 0.5, 0, 0.5], ["O", "12k", 0.1939, 0.4203, 0.2441]], "relaxed_in": "r²SCAN", "starting_structure": "a measured one from the Crystallography Open Database"}, "ground_state": {"method": "r²SCAN", "program": "dft", "energy_above_hull_meV_per_atom": 14, "magnetic_order": "none"}, "notes_on_the_results": {"notes": ["No line or strength counts as a value, since the structure is unstable.", "The Born charges, as means over directions and each element's atoms, are 2.94 for Al, 3.63 for P and −1.64 for O. A line's dipole needn't follow from the mean Born charges, since their principal values run from −2.87 to −1.01 for O.", "An imaginary frequency means that in r²SCAN the crystal would distort along that vibration. Moving the atoms along the vibration at 75i cm⁻¹ would lower the space group to P3_221.", "The remaining notes are on the crystal's structure and ground state.", "Its volume ends 5% larger than in the measured structure from which it began, which is beyond the usual error.", "The crystal lies 14 meV per atom above another structure of this formula, a measured one (COD 9010367) in space group P3_121."]}, "run_times": {"this_property": ["r²SCAN DFPT Γ-point phonons, permittivity and Born charges with their ground state (18 atoms, 50 k-points, further k-points of its own for the field's response): 21 s on 16 vCPUs (AMD EPYC)."]}}